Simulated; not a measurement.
{"formula": "Rb3NpF6", "space_group": "P2_1/c", "property": "relaxed structure and formation energy", "method": {"name": "r²SCAN+U (U = 1 eV on Np)", "program": "dft", "known_error": "On 18 oxides and halides of Np and Pu in our tests, each left out of the fit of its elements' energies, it missed measured formation enthalpies by 0.04 eV per atom on average, but, partly against estimated enthalpies, it put some halides 0.05 to 0.27 too low."}, "notes": ["A learned potential took the relaxation's first steps, and DFT finished it. No distortion of lower symmetry was looked for, except any that an order of spins or orbitals brings, so the crystal may be unstable against one.", "The values with spin–orbit coupling rest on a further run, with no atom moved and the spins started along c. All the others leave it out.", "The hull is built from a list of measured and predicted phases of these elements, in the same method. Most of those were relaxed by a learned potential and then loosely by DFT, which in a few left the potential's cell as it was.", "The energies of the metals with a U, and of O₂, F₂ and Cl₂, each have a shift that is fitted to measured formation enthalpies.", "In our tests on halides, partly against estimated enthalpies, the method favoured trivalent Np too much, by up to 0.25 eV per atom, which bears on the energy above the hull.", "A label such as Rb1 counts that element's sites, in the structure's order.", "The formation energy is relative to bcc Rb, Np's fitted energy and F₂'s fitted energy.", "Our list of phases has no other structure of this formula, so none was compared.", "The moments on neptunium are the spins alone, without the orbital moment, which opposes the spin and is usually as large or larger. The real moments on neptunium, and their order, may be quite different, or they may vanish.", "Neptunium has no stable isotope, so this crystal is radioactive.", "The formation energy isn't corrected for spin–orbit coupling.", "In our tests on NpO₂ and PuO₂, the gap in r²SCAN+U was 0.9 to 1.4 eV too narrow (against the measured gaps in McCleskey et al., J. Appl. Phys. 113, 013515, 2013).", "With spin–orbit coupling a gap in r²SCAN+U is usually too narrow, so it needn't be nearer the real one than the gap without.", "r²SCAN+U can choose the wrong magnetic order, or give one to a crystal that really has none."], "caution": "Some of these results are doubtful; see the notes after them.", "structure": {"cell": {"a": 6.686, "b": 6.952, "c": 11.395, "beta": 123.43}, "sites": [["Rb", "2a", 0, 0, 0], ["Rb", "4e", 0.2165, 0.0544, 0.7418], ["Np", "2d", 0.5, 0, 0.5], ["F", "4e", 0.1699, 0.1813, 0.4452], ["F", "4e", 0.2396, 0.7388, 0.4174], ["F", "4e", 0.3974, 0.0656, 0.2737]], "relaxed_in": "r²SCAN+U (U = 1 eV on Np)", "before_relaxation": {"source": "a calculated one from the Alexandria database", "space_group": "P2_1/c", "cell": {"a": 6.753, "b": 7.01, "c": 11.681, "beta": 124.52}, "sites": [["Rb", "2a", 0, 0, 0], ["Rb", "4e", 0.227, 0.0506, 0.7441], ["Np", "2d", 0.5, 0, 0.5], ["F", "4e", 0.1747, 0.178, 0.45], ["F", "4e", 0.2544, 0.7347, 0.4248], ["F", "4e", 0.3954, 0.0614, 0.2783]]}}, "values": {"formation_energy_eV_per_atom": -3.386, "energy_above_hull_meV_per_atom": 49, "band_gap_eV": 1.66, "gap_is_direct": true, "least_direct_gap_eV": 1.66, "density_g_per_cm3": 4.56, "volume_Å3_per_atom": 22.1, "magnetic_order": "ferromagnetic", "kind_of_order_is_decided_in_this_method": false, "net_moment_μB_per_formula_unit": 4.0, "band_gap_with_spin_orbit_eV": 1.29, "dimensions_of_bonding": 3, "is_polar": false, "nearest_neighbours_Å": {"Np–F": 2.31, "Rb–F": 2.72}, "neighbours": {"Rb1": "6 F (2 at 2.72 and 4 at 2.80 Å) [RbF₆ octahedron, angles 82 to 98°]", "Rb2": "7 F at 2.80 to 3.34 Å [1 more F at 3.79 Å]", "Np": "6 F (2 at 2.31, 2 at 2.32 and 2 at 2.33 Å) [NpF₆ octahedron, angles 86 to 94°]", "F1": "1 Np at 2.31 Å and 4 Rb at 2.72 to 3.34 Å", "F2": "1 Np at 2.33 Å and 3 Rb (2 at 2.80 and 1 at 2.93 Å)", "F3": "1 Np at 2.32 Å and 3 Rb (1 at 2.80, 1 at 2.81 and 1 at 2.84 Å)"}, "shortest_distances_of_other_pairs_Å": {"Rb–Rb": 3.86, "Rb–Np": 3.96}, "lowest_mixture_of_other_formulas": [{"formula": "RbNpF4", "space_group": "Pnma", "share_of_atoms": 0.6, "formation_energy_eV_per_atom": -3.804, "structure_is_from": "Alexandria"}, {"formula": "RbF", "space_group": "Fm-3m", "share_of_atoms": 0.4, "formation_energy_eV_per_atom": -2.881, "structure_is_from": "the Materials Project"}], "energy_above_that_mixture_meV_per_atom": 49}, "notes_on_the_results": {"notes": ["The lowest orders that were compared lie within 1 meV per magnetic atom of each other, so in this method the crystal would order only below about 10 K, if at all, unless other pairs of spins couple more strongly.", "The relaxed crystal is itself among the listed phases, one from Alexandria.", "The magnetic order is undecided, since the lowest states are too close to rank with confidence.", "The gap depends on the order: in r²SCAN+U and on the same k-points, another state, with opposed spins and no net moment, has a gap that is 0.05 eV wider.", "Occupations of the f shells' natural orbitals, out of 1 for each spin, with U = 1 eV on Np: Np, majority 1.00 × 4, 0.04 × 2, 0.01 and minority 0.04 × 2, 0.03, 0.02, 0.01 × 2, 0.00. These 5f orbitals are found without spin–orbit coupling, which would mix them, so the real states are combinations of them.", "The electrons with a U may settle in several states, and this is the lowest that a search found in this cell.", "The band gap is direct, at Γ. Both edges of the gap belong to the majority spin."]}, "run_times": {"relaxation_and_ground_state": ["The learned potential PET-OMat, first guess at the structure, which DFT may not use (20 atoms): 15 s on 4 vCPUs (AMD EPYC).", "r²SCAN+U single point, 7 runs (20 atoms, spin-polarised): from 50 s (12 k-points, light settings) to 3.8 min (24 k-points) on 4 vCPUs (Intel Xeon), summing to 10 min.", "r²SCAN+U single point, 9 runs (spin-polarised): from 7 s (20 atoms, 18 k-points, light settings) to 82 s (20 atoms, 96 k-points) on 16 vCPUs, summing to 4.5 min.", "r²SCAN+U search for the lowest filling of the orbitals, 2 runs (20 atoms, 8 k-points, spin-polarised, light settings): 76 s to 6.1 min each on 4 vCPUs (Intel Xeon).", "r²SCAN+U relaxation (20 atoms, 24 k-points, spin-polarised, 8 steps): 2.9 min on 16 vCPUs (Intel Xeon).", "r²SCAN+U single point with band energies, 3 runs (20 atoms, spin-polarised): from 17 s (18 k-points, bands at 12 k-points) to 75 s (96 k-points, bands at 11 k-points) on 16 vCPUs, summing to 2.3 min.", "r²SCAN+U+SOC single point with band energies, 2 runs (20 atoms, 18 k-points): 4.6 min (bands at 12 k-points) and 6.7 min (with a search for the band edges over many further k-points) on 16 vCPUs.", "Together these used 6.8 vCPU-hours."]}}